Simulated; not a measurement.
{"formula": "MnPaBr6", "space_group": "R-3", "property": "relaxed structure and formation energy", "method": {"name": "r²SCAN+U+rVV10 (U = 1.7 eV on Mn)", "program": "dft", "known_error": "On oxides and halides with a U in our tests, it missed measured formation enthalpies by 0.03 eV per atom and volumes by 2% on average."}, "notes": ["A learned potential took the relaxation's first steps, and DFT finished it. No distortion of lower symmetry was looked for, except any that an order of spins or orbitals brings, so the crystal may be unstable against one.", "The values with spin–orbit coupling rest on a further run, with no atom moved and the spins started along c. All the others leave it out. With Pa to Cm we haven't tested the coupling's effect on the formation energy against measurement, and it can differ much between functionals and between programs.", "The hull is built from a list of measured and predicted phases of these elements, in the same method. Most of those were relaxed by a learned potential and then loosely by DFT, which in a few left the potential's cell as it was.", "The energies of the metals with a U, and of O₂, F₂ and Cl₂, each have a shift that is fitted to measured formation enthalpies.", "Our list of phases has no other structure of this formula, so none was compared.", "Few compounds of Pa have been made, so a missing competing phase is likelier than usual.", "A partly filled 5f shell has several states in r²SCAN, and a calculation can end in one that is up to 0.1 eV per atom above the lowest, with another gap and another ranking of the magnetic orders.", "The moments on protactinium are the spins alone, without the orbital moment, which opposes the spin and is usually as large or larger. The real moments on protactinium, and their order, may be quite different, or they may vanish.", "Protactinium has no stable isotope, so this crystal is radioactive.", "With spin–orbit coupling a gap in r²SCAN+U+rVV10 is usually too narrow, so it needn't be nearer the real one than the gap without.", "r²SCAN+U+rVV10 can choose the wrong magnetic order, or give one to a crystal that really has none."], "structure": {"cell": {"a": 6.743, "c": 18.872}, "sites": [["Mn", "3a", 0, 0, 0], ["Pa", "3b", 0, 0, 0.5], ["Br", "18f", 0.0082, 0.3358, 0.7477]], "relaxed_in": "r²SCAN+U+rVV10 (U = 1.7 eV on Mn)", "before_relaxation": {"source": "a calculated one from the Alexandria database", "space_group": "R-3", "cell": {"a": 7.002, "c": 18.961}, "sites": [["Mn", "3a", 0, 0, 0], ["Pa", "3b", 0, 0, 0.5], ["Br", "18f", 0.0087, 0.3599, 0.7478]]}}, "values": {"formation_energy_eV_per_atom": -1.491, "energy_above_hull_meV_per_atom": 36, "band_gap_eV": 1.1, "gap_is_direct": true, "least_direct_gap_eV": 1.1, "density_g_per_cm3": 5.13, "volume_Å3_per_atom": 30.96, "magnetic_order": "ferromagnetic", "kind_of_order_is_decided_in_this_method": true, "net_moment_μB_per_formula_unit": 6.0, "formation_energy_with_spin_orbit_eV_per_atom": -1.486, "band_gap_with_spin_orbit_eV": 0.95, "dimensions_of_bonding": 3, "is_polar": false, "nearest_neighbours_Å": {"Mn–Br": 2.69, "Pa–Br": 2.81}, "neighbours": {"Mn": "6 Br at 2.69 Å [MnBr₆ octahedron]", "Pa": "6 Br at 2.81 Å [PaBr₆ octahedron]", "Br": "1 Mn at 2.69 Å and 1 Pa at 2.81 Å"}, "lowest_mixture_of_other_formulas": [{"formula": "PaBr4", "space_group": "I4_1/a", "share_of_atoms": 0.625, "formation_energy_eV_per_atom": -1.688, "structure_is_by_analogy": true}, {"formula": "MnBr2", "space_group": "P-3m1", "share_of_atoms": 0.375, "formation_energy_eV_per_atom": -1.26}], "energy_above_that_mixture_meV_per_atom": 36}, "notes_on_the_results": {"notes": ["Through its 6 Br, Mn shares corners with 6 Pa. Through its 6 Br, Pa shares corners with 6 Mn.", "The formation energy is relative to Mn's fitted energy, tetragonal Pa and solid Br₂.", "The PaBr₄ in the mixture lies 4 meV per atom below a measured form, which is in space group I4_1/amd (COD 1527192).", "Occupations of the d shells' natural orbitals, out of 1 for each spin, with U = 1.7 eV on Mn: Mn, majority 1.00 × 3, 0.99 × 2 and minority 0.10 × 2, 0.02 × 3.", "The band gap is direct, at the zone-boundary point k = (0, 0, 1.5). Both edges of the gap belong to the majority spin. The valence bands are as high at Γ, to within 0.01 eV. r²SCAN puts the filled 5f levels of protactinium too high and the empty ones too low, so the real gap may be much wider than r²SCAN's, as it was by 1.5 to 2 eV in our tests of three dioxides. Here k is in the reciprocal axes of the conventional cell."]}, "run_times": {"relaxation_and_ground_state": ["The learned potential PET-OMat, first guess at the structure, which DFT may not use (8 atoms): 9 s on 4 vCPUs (Intel Xeon).", "r²SCAN+U+rVV10 single point, 6 runs (spin-polarised): from 19 s (8 atoms, 3×3×3 k-mesh, light settings) to 48 s (16 atoms, 16 k-points, light settings) on 4 vCPUs (Intel Xeon), summing to 3.2 min.", "r²SCAN+U+rVV10 single point, 8 runs (spin-polarised): from 16 s (16 atoms, 16 k-points, light settings) to 69 s (32 atoms, 16 k-points, light settings) on 16 vCPUs, summing to 4.9 min.", "r²SCAN+U+rVV10 relaxation (8 atoms, 50 k-points, spin-polarised, 7 steps): 91 s on 16 vCPUs (Intel Xeon).", "r²SCAN+U+rVV10 single point with band energies, 2 runs (8 atoms, 200 k-points, spin-polarised): 16 s (bands at 41 k-points) and 30 s (bands at 6 k-points) on 16 vCPUs (Intel Xeon).", "r²SCAN+U+rVV10 single point with band energies (8 atoms, 3×3×3 k-mesh, bands at 10 k-points, spin-polarised): 71 s on 4 vCPUs (Intel Xeon).", "r²SCAN+U+rVV10+SOC single point with band energies, 2 runs (8 atoms, 3×3×3 k-mesh): 55 s (bands at 10 k-points) and 2.2 min (with a search for the band edges over many further k-points) on 16 vCPUs (Intel Xeon).", "Together these used 3.0 vCPU-hours."]}}